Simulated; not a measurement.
{"formula": "Zr2V6Sb9", "space_group": "P4/nmm", "property": "altermagnetism and spin splitting", "method": {"name": "r²SCAN", "program": "The DFT code and BoltzTraP2 26.3.1", "known_error": "Its classing of a given order agreed with a second analysis for all 137 antiferromagnets in our tests, and r²SCAN overstated the largest splitting by 40% in the one metal that we set against photoemission (Yang et al., arXiv:2405.12575)."}, "notes": ["The remaining notes are on the crystal's structure and ground state.", "r²SCAN can give a metal moments that are too large, or that the real one lacks, and can choose the wrong order.", "r²SCAN's large moments on V made several metals' volumes over 5% too large in our tests."], "caution": "The crystal's structure or ground state is in some doubt; see the notes after the results.", "values": {"is_altermagnet": true, "largest_spin_moment_within_a_sphere_μB": 1.74, "wave_type": "d", "mean_splitting_in_the_top_1_eV_of_filled_states_eV": 0.026, "mean_splitting_in_the_bottom_1_eV_of_empty_states_eV": 0.021, "largest_splitting_in_those_filled_states_eV": 0.155, "largest_spin_polarisation_of_a_current_percent": null, "is_clearly_below_other_sorts_of_order": false, "best_other_order_less_best_altermagnet_meV_per_magnetic_atom": -8.7}, "structure": {"origin_choice": 2, "cell": {"a": 9.881, "c": 7.237}, "sites": [["Zr", "2c", 0.25, 0.25, 0.088], ["Zr", "2c", 0.25, 0.25, 0.5927], ["V", "4d", 0, 0, 0], ["V", "8i", 0.25, 0.6076, 0.1698], ["Sb", "2b", 0.75, 0.25, 0.5], ["Sb", "8i", 0.25, 0.0001, 0.8236], ["Sb", "8j", 0.0787, 0.0787, 0.3519]], "relaxed_in": "r²SCAN", "starting_structure": "a calculated one from the Materials Project"}, "ground_state": {"method": "r²SCAN", "program": "dft", "energy_above_hull_meV_per_atom": 56, "magnetic_order": "antiferromagnetic"}, "notes_on_the_results": {"notes": ["In the calculated order, spins are opposed in all of the V2–V2 pairs at 2.81 Å and in 3/4 of the V1–V2 pairs at 2.96 Å. An element's sites are numbered as they come in the structure. The real crystal's pattern can be another.", "It is an altermagnet, of d-wave type. No translation or inversion takes one spin's atoms to the other's, but a twofold rotation does. So the two spins' bands are split, with a sign that changes across two surfaces through Γ. Of the orders that were searched, the best that isn't an altermagnet lies within 4 meV per V of it, which is too close to rank. That compares the best order of each sort on the structure and k-points of the search's rougher runs, and so leaves out what each gains by relaxing. The two oppose about the same shares of the near pairs of spins, so a list of orders by those shares may show them as one. An order that alternates from cell to cell is no altermagnet. For each of the 7 distinct ways to double the cell, the one that is most like this order was also run, with no atom moved from this order's own relaxed structure. The lowest of those, which alternates across the (001) planes, lies 8.7 meV per V lower. The energy that is given for the best other order counts the lowest of the doubled cells too.", "The splittings leave out spin–orbit coupling, and are between each band and the same band of the other spin at its k-point. A mean splitting is over a mesh of 251 k-points that is skewed to keep off the planes where symmetry allows no splitting. The largest splitting found in the top 1 eV of the filled states is 0.16 eV, between −0.32 and −0.17 eV from the Fermi level, at a point near k = (0.2, 0, 0.17). Bands are paired in order of energy, which understates a splitting where they cross. By BoltzTraP2, at 300 K and with one relaxation time for both spins, a current is polarised by 3% at most, which is less than the k-mesh resolves. Here k is in the reciprocal axes of the conventional cell.", "The remaining notes are on the crystal's structure and ground state.", "A non-collinear magnetic order, of which none was calculated, is likely to be lower.", "In its magnetic order, a distortion strains the crystal by up to 0.6% and shifts atoms by up to 0.06 Å, which is averaged out in the structure that is given."]}, "run_times": {"this_property": ["r²SCAN single point with band energies (34 atoms, 128 k-points, bands at 125 k-points, spin-polarised): 5.2 min on 16 vCPUs (AMD EPYC).", "BoltzTraP2, band interpolation and Boltzmann transport for one spin (34 atoms, 14 bands, 93 irreducible k-points): 2 s on 16 vCPUs (AMD EPYC).", "r²SCAN single point, 8 runs (spin-polarised): from 91 s (34 atoms, 64 k-points) to 4.0 min (68 atoms, 32 k-points) on 16 vCPUs (AMD EPYC), summing to 25 min.", "Together these used 8.2 vCPU-hours."]}}